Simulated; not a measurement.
{"formula": "Rb2HgI2F2", "space_group": "I4/mmm", "property": "relaxed structure and formation energy", "method": {"name": "r²SCAN+rVV10", "program": "dft"}, "notes": ["A learned potential took the relaxation's first steps, and DFT finished it. No distortion of lower symmetry was looked for, except any that an order of spins or orbitals brings, so the crystal may be unstable against one.", "The values with spin–orbit coupling rest on a further run, with no atom moved. All the others leave it out.", "The hull is built from a list of measured and predicted phases of these elements, in the same method. Most of those were relaxed by a learned potential and then loosely by DFT, which in a few left the potential's cell as it was.", "The formation energy is relative to bcc Rb, solid Hg, solid I₂ and F₂ molecules.", "Our list of phases has no other structure of this formula, so none was compared.", "The gap of a halide in r²SCAN+rVV10 is typically 25 to 35% too narrow, by our tests.", "With spin–orbit coupling a gap in r²SCAN+rVV10 is usually too narrow, so it needn't be nearer the real one than the gap without."], "values": {"formation_energy_eV_per_atom": -1.81, "energy_above_hull_meV_per_atom": 0, "cohesive_energy_eV_per_atom": 2.82, "band_gap_eV": 2.3, "gap_is_direct": false, "least_direct_gap_eV": 2.52, "density_g_per_cm3": 5.47, "volume_Å3_per_atom": 28.78, "magnetic_order": "none", "formation_energy_with_spin_orbit_eV_per_atom": -1.801, "band_gap_with_spin_orbit_eV": 2.09, "least_direct_gap_with_spin_orbit_eV": 2.23, "dimensions_of_bonding": 3, "is_polar": false, "nearest_neighbours_Å": {"Hg–F": 2.46, "Hg–I": 2.78, "Rb–F": 2.99}, "neighbours": {"Rb": "4 F at 2.99 Å, 1 Rb at 3.41 Å, 5 I (4 at 3.64 and 1 at 3.86 Å) and 4 Hg at 3.87 Å", "Hg": "4 F at 2.46 Å and 2 I at 2.78 Å", "I": "1 Hg at 2.78 Å and 5 Rb (4 at 3.64 and 1 at 3.86 Å)", "F": "2 Hg at 2.46 Å (180° apart) and 4 Rb at 2.99 Å"}, "lowest_mixture_of_other_formulas": [{"formula": "RbF", "space_group": "Fm-3m", "share_of_atoms": 0.571, "formation_energy_eV_per_atom": -2.916, "structure_is_from": "the Materials Project"}, {"formula": "HgI2", "space_group": "Cmc2_1", "share_of_atoms": 0.429, "formation_energy_eV_per_atom": -0.332, "structure_is_from": "the Materials Project"}], "energy_above_that_mixture_meV_per_atom": -2}, "structure": {"cell": {"a": 4.913, "c": 16.689}, "sites": [["Rb", "4e", 0, 0, 0.3978], ["Hg", "2a", 0, 0, 0], ["I", "4e", 0, 0, 0.1665], ["F", "4c", 0, 0.5, 0]], "relaxed_in": "r²SCAN+rVV10", "before_relaxation": {"source": "a calculated one from the Alexandria database", "space_group": "I4/mmm", "cell": {"a": 5.064, "c": 17.587}, "sites": [["Rb", "4e", 0, 0, 0.3989], ["Hg", "2a", 0, 0, 0], ["I", "4e", 0, 0, 0.1593], ["F", "4c", 0, 0.5, 0]]}}, "notes_on_the_results": {"notes": ["Through its 2 I and 4 F, Hg shares corners with 4 Hg (Hg–F–Hg 180°). That count leaves out Rb.", "No moments survive from a start with parallel spins.", "The band gap is indirect, from the zone-boundary point k = (0.5, 0.5, 0.5) to Γ. The least direct gap lies at Γ. Here k is in the reciprocal axes of the conventional cell."], "on_the_method": {"known_error": "On compounds with a large volume per atom in our tests, it missed measured formation enthalpies by 0.06 eV per atom and volumes by 1.7% on average. Its competing phases and elements may have used any of our builds. Put on one zero, their energies agreed within 0.13 meV per atom in nine of ten, but about one magnetic run in fifty ended in another state."}}, "run_times": {"relaxation_and_ground_state": ["The learned potential PET-MAD, first guess at the structure, which DFT may not use (7 atoms): 16 s on 4 vCPUs (Intel Xeon).", "r²SCAN+rVV10 single point, 3 runs (7 atoms): from 8 s (32 k-points) to 13 s (243 k-points) on 4 vCPUs (Intel Xeon), summing to 34 s.", "r²SCAN+rVV10 relaxation (7 atoms, 75 k-points, 6 steps): 15 s on 4 vCPUs (Intel Xeon).", "r²SCAN+rVV10 single point with band energies, 2 runs (7 atoms, 75 k-points): 8 s (bands at 22 k-points) and 10 s (bands at 50 k-points) on 4 vCPUs (Intel Xeon).", "r²SCAN+rVV10+SOC single point with band energies (7 atoms, 32 k-points, bands at 11 k-points): 19 s on 4 vCPUs (Intel Xeon).", "r²SCAN+rVV10+SOC single point with band energies (7 atoms, 32 k-points, with a search for the band edges over many further k-points): 8 s on 16 vCPUs (Intel Xeon).", "Together these used 8.9 vCPU-minutes."]}}